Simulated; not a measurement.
{"formula": "Ba3Cr2O8", "space_group": "R-3m", "property": "permittivity and refractive index", "units": {}, "notes": ["The starting structure is a measured one from the Crystallography Open Database, with 13 atoms in the primitive cell.", "The ground states with a U are in r²SCAN+U (U = 1 eV on Cr) and PBE+U (U = 2.8 eV on Cr).", "Each ground state has the lowest of a few collinear magnetic orders, which needn't be the real crystal's.", "A method without structure_from relaxed the crystal itself. Its time sums all of its runs on this crystal, with any search of magnetic orders. A method with structure_from starts from that ground state, whose runs its time leaves out, and so does one with relaxed_again_from, which then relaxes the crystal by its own method. Runs on elements and free atoms, which many crystals share, are mostly left out too. Machines differ, so like runs' times can differ severalfold. K-points are counted before symmetry."], "calculated": {"functionals with a Hubbard U": [{"method": "PBE+U", "program": "our DFT code", "structure_from": "PBE+U", "calculation": "the dielectric response", "magnetic_order_of_its_ground_state": "ferromagnetic", "qualified_as": {"refractive index": "of the electrons alone, at long wavelengths", "birefringence": "of the electrons alone, at long wavelengths; in size"}, "caution": "Some of these results are doubtful; see the notes after them.", "values": {"electronic permittivity": 4.72, "refractive index": 2.17, "birefringence": 0.0624}, "details": {"electronic permittivity": "a mean over directions, with 4.57 along a, 4.83 across it in the plane of a and b, and 4.76 normal to that of the calculated C2 cell", "refractive index": "a mean over directions, with 2.14 along a, 2.2 across it in the plane of a and b, and 2.18 normal to that of the calculated C2 cell"}, "vCPU_hours": 7.6, "longest_run": "Our DFT code, PBE+U DFPT Γ-point phonons, permittivity and Born charges with their ground state (13 atoms, 200 k-points, 480-point k-mesh for the field's response in a reduced basis, 896-point k-mesh for the sum of the electric susceptibility, spin-polarised): 28 min on 16 vCPUs (AMD EPYC)", "notes_on_the_results": {"notes": ["In PBE+U, whose gaps are usually too narrow, the least direct gap is only 0.63 eV, so the index and the figures that follow from it may be too large.", "The static permittivity is too unsure to count as a result. A polar vibration, at 19 cm⁻¹, is too near zero to tell whether the crystal would distort, since for such a vibration a real frequency under 22 cm⁻¹ can't be told from an imaginary one."]}}, {"method": "PBEsol+U", "program": "our DFT code", "relaxed_again_from": "r²SCAN+U", "calculation": "the dielectric response", "magnetic_order_of_its_ground_state": "ferromagnetic", "qualified_as": {"electronic permittivity": "on the crystal relaxed again in that, with a U of 2.8 eV on Cr", "refractive index": "of the electrons alone, at long wavelengths, on the crystal relaxed again in that, with a U of 2.8 eV on Cr", "birefringence": "of the electrons alone, at long wavelengths, on the crystal relaxed again in that, with a U of 2.8 eV on Cr; in size"}, "caution": "Some of these results are doubtful; see the notes after them.", "values": {"electronic permittivity": 5.24, "refractive index": 2.29, "birefringence": 0.0975}, "details": {"electronic permittivity": "a mean over directions, with 5.03 along a, 5.47 across it in the plane of a and b, and 5.22 normal to that of the calculated C2 cell", "refractive index": "a mean over directions, with 2.24 along a, 2.34 across it in the plane of a and b, and 2.28 normal to that of the calculated C2 cell"}, "vCPU_hours": 9.2, "longest_run": "Our DFT code, PBEsol+U DFPT Γ-point phonons, permittivity and Born charges with their ground state (13 atoms, 192 k-points, 384-point k-mesh for the field's response in a reduced basis, spin-polarised): 31 min on 16 vCPUs (AMD EPYC)", "notes_on_the_results": {"notes": ["The static permittivity is too unsure to count as a result. A polar vibration, at 20 cm⁻¹, is too near zero to tell whether the crystal would distort, since for such a vibration a real frequency under 23 cm⁻¹ can't be told from an imaginary one."]}}, {"method": "r²SCAN+U with independent particles and r²SCAN+U's gap", "program": "our DFT code", "structure_from": "r²SCAN+U", "calculation": "an absorption spectrum", "magnetic_order_of_its_ground_state": "ferromagnetic", "qualified_as": {"electronic permittivity": "a mean over directions", "refractive index": "at long wavelengths; a mean over directions", "birefringence": "at long wavelengths; in size"}, "values": {"electronic permittivity": 5.14, "refractive index": 2.27, "birefringence": 0.0774}, "vCPU_hours": 5.2, "longest_run": "Our DFT code, r²SCAN+U single point with independent-particle optics (13 atoms, 240 k-points, 68 empty bands, spin-polarised): 19 min on 16 vCPUs (AMD EPYC)"}, {"method": "r²SCAN+U, with HSE06's ε∞", "program": "our DFT code", "structure_from": "r²SCAN+U", "calculation": "the dielectric response", "magnetic_order_of_its_ground_state": "ferromagnetic", "values": {"static permittivity": 21.2}, "details": {"static permittivity": "a mean over directions, with 34.2 along a, 18 across it in the plane of a and b, and 11.5 normal to that of the calculated C2 cell"}, "vCPU_hours": 53, "longest_run": "Our DFT code, r²SCAN+U finite-difference Γ-point phonons with their ground state (13 atoms, 768 k-points, spin-polarised): 76 min on 16 vCPUs (AMD EPYC)", "time_is_shared_with": ["HSE06"]}], "hybrid functionals": [{"method": "HSE06", "program": "our DFT code", "structure_from": "r²SCAN+U", "calculation": "the dielectric response", "magnetic_order_of_its_ground_state": "ferromagnetic", "qualified_as": {"electronic permittivity": "on the structure from r²SCAN+U", "refractive index": "on the structure from r²SCAN+U, of the electrons alone, at long wavelengths", "birefringence": "on the structure from r²SCAN+U, of the electrons alone, at long wavelengths; in size"}, "values": {"electronic permittivity": 3.72, "refractive index": 1.93, "birefringence": 0.0129}, "details": {"electronic permittivity": "a mean over directions, with 3.71 along a, 3.7 across it in the plane of a and b, and 3.75 normal to that of the calculated C2 cell", "refractive index": "a mean over directions, with 1.93 along a, 1.92 across it in the plane of a and b, and 1.94 normal to that of the calculated C2 cell"}, "vCPU_hours": 8.5, "longest_run": "Our DFT code, HSE06 DFPT permittivity and Born charges with their ground state (13 atoms, 48 k-points, spin-polarised): 15 min on 32 vCPUs (AMD EPYC)", "time_is_shared_with": ["r²SCAN+U, with HSE06's ε∞"]}, {"method": "r²SCAN+U with independent particles and HSE06's gap", "program": "our DFT code", "structure_from": "r²SCAN+U", "calculation": "an absorption spectrum", "magnetic_order_of_its_ground_state": "ferromagnetic", "qualified_as": {"electronic permittivity": "a mean over directions"}, "values": {"electronic permittivity": 4.04}, "vCPU_hours": 5.8, "longest_run": "Our DFT code, r²SCAN+U single point with independent-particle optics (13 atoms, 240 k-points, 68 empty bands, spin-polarised): 15 min on 16 vCPUs (AMD EPYC)", "time_is_shared_with": ["r²SCAN+U with independent particles and HSE06's gap, at 589 nm", "r²SCAN+U with independent particles and HSE06's gap, at long wavelengths"]}, {"method": "r²SCAN+U with independent particles and HSE06's gap, at 589 nm", "program": "our DFT code", "structure_from": "r²SCAN+U", "calculation": "an absorption spectrum", "magnetic_order_of_its_ground_state": "ferromagnetic", "qualified_as": {"refractive index": "a mean over directions", "birefringence": "in size"}, "values": {"refractive index": 2.17, "birefringence": 0.0716}, "vCPU_hours": 5.8, "longest_run": "Our DFT code, r²SCAN+U single point with independent-particle optics (13 atoms, 240 k-points, 68 empty bands, spin-polarised): 15 min on 16 vCPUs (AMD EPYC)", "time_is_shared_with": ["r²SCAN+U with independent particles and HSE06's gap", "r²SCAN+U with independent particles and HSE06's gap, at long wavelengths"]}, {"method": "r²SCAN+U with independent particles and HSE06's gap, at long wavelengths", "program": "our DFT code", "structure_from": "r²SCAN+U", "calculation": "an absorption spectrum", "magnetic_order_of_its_ground_state": "ferromagnetic", "qualified_as": {"refractive index": "a mean over directions", "birefringence": "in size"}, "values": {"refractive index": 2.01, "birefringence": 0.0424}, "vCPU_hours": 5.8, "longest_run": "Our DFT code, r²SCAN+U single point with independent-particle optics (13 atoms, 240 k-points, 68 empty bands, spin-polarised): 15 min on 16 vCPUs (AMD EPYC)", "time_is_shared_with": ["r²SCAN+U with independent particles and HSE06's gap", "r²SCAN+U with independent particles and HSE06's gap, at 589 nm"]}], "GW and the Bethe–Salpeter equation": [{"method": "r²SCAN+U with independent particles and G₀W₀'s gap", "program": "Our DFT code; VASP 6.6.1", "structure_from": "r²SCAN+U", "calculation": "an absorption spectrum", "magnetic_order_of_its_ground_state": "ferromagnetic", "qualified_as": {"electronic permittivity": "a mean over directions", "refractive index": "at long wavelengths; a mean over directions", "birefringence": "at long wavelengths; in size"}, "notes": ["A shift to G₀W₀'s gap, with no excitons to draw the absorption back down, tends to make the index and its dispersion too low, most where the gap is wide."], "values": {"electronic permittivity": 4.29, "refractive index": 2.07, "birefringence": 0.0487}}]}, "without_a_value": [{"methods": ["the dielectric response, on HSE06 in our DFT code", "the dielectric response, on HSE06+D3 in our DFT code", "the dielectric response, on HSEsol in our DFT code", "the dielectric response, on PBE0 in our DFT code", "the dielectric response, on B3LYP in our DFT code"], "why": "It ran, and gave no value of this that we count. Its report says: This tool's values are printed only as calculated, and are too unsure to count as results. It has a soft vibration that may be polar, which may need a finer k-mesh than is used for a cell of this size."}, {"methods": ["the dielectric response, on r²SCANh in our DFT code"], "why": "It ran, and gave no value of this that we count. Its report says: A magnet's response isn't set up here in r²SCANh, and r²SCAN gave no gap of 0.3 eV or more."}, {"methods": ["the dielectric response, on r²SCAN0 in our DFT code"], "why": "It ran, and gave no value of this that we count. Its report says: A magnet's response isn't set up here in r²SCAN0, and r²SCAN gave no gap of 0.3 eV or more."}, {"methods": ["the dielectric response, on LDA in our DFT code"], "why": "Our set-up doesn't run it: A permittivity needs an insulator, and this crystal has no gap, or almost none. That goes by its ground state in LDA, and not by the real crystal."}, {"methods": ["the dielectric response, on PBEsol in our DFT code"], "why": "Our set-up doesn't run it: A permittivity needs an insulator, and this crystal has no gap, or almost none. That goes by its ground state in PBEsol, and not by the real crystal."}, {"methods": ["the dielectric response, on RPBE in our DFT code"], "why": "Our set-up doesn't run it: A permittivity needs an insulator, and this crystal has no gap, or almost none. That goes by its ground state in RPBE, and not by the real crystal."}, {"methods": ["the dielectric response, on revPBE in our DFT code"], "why": "Our set-up doesn't run it: A permittivity needs an insulator, and this crystal has no gap, or almost none. That goes by its ground state in revPBE, and not by the real crystal."}, {"methods": ["the dielectric response, on BLYP in our DFT code"], "why": "Our set-up doesn't run it: A permittivity needs an insulator, and this crystal has no gap, or almost none. That goes by its ground state in BLYP, and not by the real crystal."}, {"methods": ["the dielectric response, on revPBE+D3 in our DFT code"], "why": "Our set-up doesn't run it: A permittivity needs an insulator, and this crystal has no gap, or almost none. That goes by its ground state in revPBE+D3, and not by the real crystal."}, {"methods": ["the dielectric response, on r²SCAN in our DFT code"], "why": "It ran, and gave no value of this that we count. Its report says: In r²SCAN the gap is under 0.3 eV."}, {"methods": ["the dielectric response, on r²SCAN+rVV10 in our DFT code"], "why": "It ran, and gave no value of this that we count. Its report says: In r²SCAN+rVV10 the gap is under 0.3 eV."}, {"methods": ["the dielectric response, on r²SCAN+D3 in our DFT code"], "why": "It ran, and gave no value of this that we count. Its report says: In r²SCAN+D3 the gap is under 0.3 eV."}, {"methods": ["the dielectric response, on r²SCAN+D4 in our DFT code"], "why": "It ran, and gave no value of this that we count. Its report says: In r²SCAN+D4 the gap is under 0.3 eV."}, {"methods": ["the dielectric response, on PBE in our DFT code"], "why": "Our set-up doesn't run it: A permittivity needs an insulator, and this crystal has no gap, or almost none. That goes by its ground state in PBE, and not by the real crystal."}, {"methods": ["the dielectric response, on PBE+D3 in our DFT code"], "why": "Our set-up doesn't run it: A permittivity needs an insulator, and this crystal has no gap, or almost none. That goes by its ground state in PBE+D3, and not by the real crystal."}, {"methods": ["the electrons' response (functional: pbesol)"], "why": "It ran, and gave no value of this that we count. Its report says: Electronic permittivity: no result. In PBEsol this magnet came out with no gap, or almost none. Its states weren't searched in that functional, so that needn't be the lowest."}, {"methods": ["the electrons' response (functional: r2scan)"], "why": "Our set-up doesn't run it: The response to a field isn't set up here in r²SCAN for a magnet."}, {"methods": ["an absorption spectrum with spin–orbit coupling"], "why": "Our set-up doesn't run it: A magnet's spectrum with spin–orbit coupling hasn't been set up here."}], "notes_on_the_results": {"notes_on_several_methods": [{"methods": "all", "note": "Its relaxed structure has space group C2."}]}}